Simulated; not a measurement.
{"formula": "Sr2Ni2Ir", "space_group": "Immm", "property": "magnetic moments under pressure", "method": {"name": "r²SCAN, from cells of slightly less and more volume with the shape and atoms relaxed, at 0 K", "program": "dft", "known_error": "In our tests of r²SCAN on three strongly magnetic metals, the net moment's fall with pressure was within 12% of the measured one in two of them, but three times too small in YFe₂, and in 29 crystals whose d ln m/d ln V was 1 or more, another meta-GGA found no magnetic order in half, and typically differed by a factor of two in the rest."}, "notes": ["The values leave out spin–orbit coupling."], "caution": "The crystal's structure or ground state is in some doubt; see the notes after the results.", "structure": {"cell": {"a": 4.304, "b": 5.171, "c": 9.381}, "sites": [["Sr", "4i", 0, 0, 0.3075], ["Ni", "4g", 0, 0.2313, 0], ["Ir", "2b", 0, 0.5, 0.5]], "relaxed_in": "r²SCAN", "starting_structure": "a calculated one from the Alexandria database"}, "values": {"log_moment_slope_with_log_volume": 12.9, "hydrostatic_bulk_modulus_GPa": 54.4}, "ground_state": {"method": "r²SCAN", "program": "dft", "energy_above_hull_meV_per_atom": 46, "magnetic_order": "ferromagnetic", "kind_of_order_is_decided_in_this_method": false}, "notes_on_the_results": {"notes": ["With 2% less and more volume (steps of 0.02 in ln V), and the shape and atoms relaxed, in the same magnetic order, the pressure changes by +1.16 and −1.02 GPa, which is a bulk modulus of 54.4 GPa. Each 1% of volume changes a by 0.03%, b by 0.67% and c by 0.31%.", "The integral of the spin density's size, which is 0.07 μB per atom, changes by −29.86% when squeezed and by +21.60% when stretched, so d ln m/d ln V is 12.87. The net moment changes by −0.052 and +0.037 μB per formula unit.", "The remaining notes are on the crystal's structure and ground state.", "The magnetic order is undecided, since the lowest states are too close to rank with confidence. DFT often gives a metal weak moments that the real one lacks, so this one's may not be real."]}, "run_times": {"this_property": ["r²SCAN relaxation in a fixed cell, 8 runs (5 atoms, 864 k-points, spin-polarised): from 13 s (2 steps) to 36 s (4 steps) on 16 vCPUs, summing to 2.5 min."]}}